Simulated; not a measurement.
{"formula": "HgI2", "space_group": "P4_2/nmc", "property": "lattice thermal conductivity", "of": {"temperature_K": 600}, "method": {"name": "the phonons' Boltzmann equation with three-phonon, four-phonon and isotope scattering, and wave-like tunnelling between branches, on forces from r²SCAN+rVV10", "program": "The DFT code, phono3py 4.13 and FourPhonon 1.3, with our own scripts for the force constants", "known_error": "In our tests near 300 K, some in PBEsol, crystals that were too anharmonic for this method or had imaginary modes came out at 0.3 to 4 times the measured value."}, "notes": ["Wavevectors q are in the reciprocal axes of the conventional cell.", "The values leave out spin–orbit coupling.", "The remaining notes are on the crystal's structure and ground state.", "The gap of a halide in r²SCAN+rVV10 is typically 25 to 35% too narrow, by our tests.", "With spin–orbit coupling a gap in r²SCAN+rVV10 is usually too narrow, so it needn't be nearer the real one than the gap without."], "caution": "Some of these results are doubtful; see the notes after them.", "structure": {"origin_choice": 2, "cell": {"a": 4.4, "c": 12.466}, "sites": [["Hg", "2a", 0.75, 0.25, 0.75], ["I", "4d", 0.25, 0.25, 0.1085]], "relaxed_in": "r²SCAN+rVV10", "starting_structure": "a measured one from the Crystallography Open Database"}, "values": {"conductivity_W_per_m_K": null}, "ground_state": {"method": "r²SCAN+rVV10", "program": "dft", "energy_above_hull_meV_per_atom": 0, "magnetic_order": "none"}, "notes_on_the_results": {"notes": ["The conductivity isn't settled, since in displacements as large as thermal motion's at 600 K the cubic forces are 41.1% of the harmonic ones, and we trust force constants of the lattice at rest only up to 30%. The fitted force constants give no imaginary phonon.", "Its phonons' widths are on average 40.9% of their frequencies, counting none as over 100%, where we trust this perturbation theory only up to 8%. Without four-phonon scattering, whose calculated rates are unsure once they are so high, the mean width would be 17.2%. Much of the heat would pass by tunnelling between modes, which this method overestimates in a crystal of weakly bound layers, chains or molecules. The solution itself came to 0.19 W/(m K), as a mean over directions. That and the figures below may be far off, and count as no values. In our tests, crystals that were too anharmonic mostly came out at 0.4 to 0.9 times their measured conductivities, but CuI at 4 times. The force constants were fitted to the forces in 108 randomly displaced supercells, with Born charges found by perturbation theory with r²SCAN.", "By direction, the solution came to 0.22 W/(m K) in the plane of a and b, and 0.14 along c. The lowest isn't settled, since much of it is tunnelling between modes, which this method overestimates across weakly bound layers or chains.", "The heat capacity is 1.03 MJ/(m³ K). In displacements as large as classical thermal motion's, the cubic forces are 41% of the harmonic ones. The strongest bonds set that figure, which says little of a loosely held atom. Over all the modes, most of which carry little heat, the phonons' widths are on average 40.9% of their frequencies, and would be 17.2% without four-phonon scattering. Four-phonon collisions make 67% of the scattering of those that carry the heat.", "Half of the heat is carried by phonons below 24 cm⁻¹, and nine tenths below 46, in a spectrum that reaches 136 and whose widest gap runs from 56 to 99. Half is carried by free paths of over 0.61 nm, in modes that hold 8.6% of the heat capacity. Half is carried by phonons that are faster than 0.86 km/s, and half by those that live longer than 0.74 ps. These medians follow whichever modes still carry the heat, so more scattering can raise them.", "By frequency, in steps of 20 cm⁻¹ from zero, the shares of the heat are 36, 50, 7, 0, 0 and 5%, with 2% above 120. By branch, counted from the lowest at each wavevector, the first 6 carry 18, 17, 10, 8, 10 and 7%, and the other 12 together 30%.", "These are the 8 modes with the largest shares of the heat on this mesh of 2,023 wavevectors, each with its number of equivalent wavevectors, its frequency, speed and lifetime, and their joint share: branch 2 at q = (1/17, 0, 0), ×4, 5 cm⁻¹, 1.1 km/s, 15 ps, 2.1%; branch 1 at q = (2/17, 1/17, 1/7), ×16, 10 cm⁻¹, 1.1 km/s, 3.5 ps, 1.1%; branch 1 at q = (1/17, 1/17, 1/7), ×8, 6 cm⁻¹, 0.96 km/s, 6.9 ps, 1.0%; branch 2 at q = (1/17, 0, 1/7), ×8, 6 cm⁻¹, 0.97 km/s, 5.4 ps, 0.9%; branch 1 at q = (2/17, 1/17, 0), ×8, 11 cm⁻¹, 1.7 km/s, 2.2 ps, 0.8%; branch 1 at q = (1/17, 0, 0), ×4, 2 cm⁻¹, 0.57 km/s, 23 ps, 0.8%; branch 1 at q = (3/17, 1/17, 1/7), ×16, 12 cm⁻¹, 1.5 km/s, 1.5 ps, 0.8%; branch 1 at q = (1/17, 1/17, 0), ×4, 7 cm⁻¹, 1.0 km/s, 7.8 ps, 0.7%. The modes nearest Γ also stand for the longer waves that the mesh misses, so their shares, and those of the lowest frequencies, depend on the mesh. The four-phonon rates are sampled at random, so the lifetime and share of a mode that is scattered mostly that way can be far off.", "It would be 111% higher without four-phonon scattering, the same with one isotope of each element, and 1% lower by relaxation times, which treat every collision as resisting the flow. Tunnelling between modes gives 67% of it, or 0.13 W/(m K), which is left out of the shares of the heat above. In grains of 100 nm, whose walls scatter every phonon, it is 0.19 W/(m K), or 100% as much. That includes 0.13 W/(m K) of tunnelling, which was calculated again with the walls' scattering added to the modes' widths. Of the heat in those grains, tunnelling aside, half is carried below 25 cm⁻¹ and nine tenths below 46, and the lowest three branches carry 45%. Tunnelling isn't calculated again for the mean values without four-phonon scattering and with one isotope of each element, but is held at 0.13 W/(m K).", "By the fitted force constants, the lowest optical mode at Γ is 12 cm⁻¹, moving the atoms mostly perpendicular to c, with 71% of its kinetic energy on I and 29% on Hg; and the lowest mode of the waves that double the cell, at Z, is 5 cm⁻¹, moving the atoms mostly perpendicular to c, with 72% of its kinetic energy on Hg and 28% on I. Under 40 cm⁻¹ the fit can be off by tens of cm⁻¹, and can hide a weak instability. A mode can be low because its atoms are heavy, so these shares needn't show which atom is held most loosely.", "At 600 K its phonons are strongly damped. Heat then also shifts their frequencies, which is left out, and can change the value by a third or more.", "A separate calculation of its harmonic spectrum, by frozen waves, found no imaginary mode at its own wavevectors."]}, "run_times": {"this_property": ["Drawing of randomly displaced supercells: 1 s on 4 vCPUs (AMD EPYC).", "r²SCAN+rVV10 single point, 94 runs: from 8 s (24 atoms, 2×2×2 k-mesh) to 21 s (30 atoms, 18 k-points) on 16 vCPUs (AMD EPYC), summing to 18 min.", "r²SCAN+rVV10 single point, 18 runs (18 atoms, 12 k-points): 20 to 26 s each on 4 vCPUs (AMD EPYC), summing to 7.2 min.", "r²SCAN DFPT permittivity and Born charges with their ground state (6 atoms, 100 k-points, further k-points of its own for the field's response): 26 s on 16 vCPUs (AMD EPYC).", "phono3py and FourPhonon, phonon Boltzmann transport with three-phonon scattering and randomly sampled four-phonon processes, after a fit of force constants to given forces (6 atoms, 2,023 three-phonon q-points): 2.8 min on 16 vCPUs (AMD EPYC).", "Together these used 6.1 vCPU-hours."]}}